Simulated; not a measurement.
{"material": "amorphous Si₄₀Ge₂₈W₂₄Ti₈ oxide", "family": "optical oxide films and glasses", "design": {"base": "Si", "second": "Ge", "second_percent": 28, "third": "Ti", "third_percent": 8, "fourth": "W", "fourth_percent": 24}, "nominal_atomic_percent": {"Ge": 8.64, "O": 69.14, "Si": 12.35, "Ti": 2.47, "W": 7.41}, "method": "One cell of this glass, which learned potentials quenched from the melt and DFT then relaxed. One cell's values scatter about the glass's. Springs kept the hot anions from pairing. So fast a quench leaves more disorder than a real glass has, and the composition may really crystallise or unmix. VASP then calculated the cells in r²SCAN+rVV10 at one k-point, without spin. A cell counts as relaxed if no force is over 0.15 eV/Å. A learned potential proposes how the ions follow a strain or a field, and directions in which it slides are pinned. That can leave one cell's modulus a fifth too high. The moduli are Voigt's averages, an upper bound. Neighbours are counted within 1.32 times the cation's usual distance to its three nearest anions, and their means are over the cations. The mean bond length averages each kind of bond's median. The formation energy is from the elements' crystals and molecules, whose runs had their own cutoff and k-meshes, with no correction. The electrons' responses are plain r²SCAN's. The spectrum is of independent electrons on a finer mesh, with the empty bands raised by HSE06's shift. Tauc's line is fitted where α is 30,000 to 200,000 per cm, and no gap is given where it ends well below the cells' lowest transitions. The index is at 633 nm, from ε∞ in a finite field, with that spectrum's dispersion.", "check_against_measurements": {"summary": "Against measurements on dense films and bulk glasses of oxides and oxynitrides, this method's mean error, and its root-mean-square error in a change, were: density 1% low and 5% (45 cases); Young's modulus 18% low and 21% (29 cases); index 1% high and 3% (34 cases); dielectric constant κ 3% low and 37% (76 cases); Tauc gap 13% low and 23% (31 cases, and 1 with no value). Over amorphous materials of all sorts, they were 1% high and 2% for 50 bond lengths, and 1% high and 13% for 53 coordination numbers. No formation energy or thermal conductivity was compared.", "properties": {"density": {"bar": "met", "least_change_taken_as_resolved": "12%"}, "Young's modulus": {"bar": "missed, with an error in a change of 21% (23% among films), against a bar of 11% and 64% for predicting no change", "least_change_taken_as_resolved": "26%"}, "refractive index": {"bar": "missed, with an error in a change of 4.1% among films, against a bar of 3.5% and 19% for predicting no change", "least_change_taken_as_resolved": "7%"}, "dielectric constant κ": {"bar": "missed, with an error in a change of 37% (45% among films), against a bar of 15% and 90% for predicting no change", "least_change_taken_as_resolved": "57%"}, "Tauc gap": {"bar": "missed, with an error in a change of 23%, against a bar of 9% and 39% for predicting no change", "least_change_taken_as_resolved": "26%"}, "mean bond length": {"bar": "missed, with an error in a change of 2.7% among films, against a bar of 2% and 22% for predicting no change", "least_change_taken_as_resolved": "4%"}, "mean coordination number": {"bar": "missed, with an error in a change of 13% (15% among films), against a bar of 10% and 69% for predicting no change", "least_change_taken_as_resolved": "17%"}}}, "atoms_in_the_cell": {"Ge": 9, "O": 69, "Si": 12, "Ti": 3, "W": 7}, "density_g_per_cm3": 3.827, "youngs_modulus_gpa": 57.767, "mean_coordination": 4.484, "mean_bond_length_angstrom": 1.752, "formation_energy_ev_per_atom": -2.422, "static_dielectric_constant": 6.931, "refractive_index": 1.707, "tauc_gap_ev": 4.445, "bulk_modulus_gpa": 34.456, "shear_modulus_gpa": 23.664, "electronic_dielectric_constant": 2.821, "hse06_gap_between_levels_at_gamma_ev": 4.456, "failures": [], "structure_from_the_learned_potential": {"cubic_cell_side_angstrom": 11.584, "positions_angstrom": {"Ge": [[5.878, 8.349, 2.859], [4.568, 0.787, 5.181], [6.361, 3.383, 5.932], [1.084, 10.672, 8.821], [5.361, 11.147, 2.592], [0.839, 8.109, 6.944], [0.398, 0.909, 11.153], [4.198, 8.031, 0.056], [5.511, 10.839, 11.043]], "O": [[7.946, 3.85, 6.528], [10.438, 5.171, 10.973], [2.74, 3.159, 2.122], [11.193, 11.316, 5.159], [1.485, 9.069, 8.266], [4.844, 4.344, 9.77], [11.319, 11.105, 7.806], [2.094, 7.098, 6.231], [5.096, 3.554, 1.014], [1.454, 2.135, 7.42], [9.579, 6.299, 2.075], [10.553, 1.077, 0.538], [0.208, 3.502, 1.208], [4.195, 0.597, 3.513], [7.531, 3.405, 9.137], [11.312, 8.777, 5.799], [8.765, 8.519, 1.033], [6.822, 1.546, 7.45], [5.076, 0.108, 0.936], [0.568, 6.104, 1.209], [3.013, 4.858, 7.941], [3.247, 0.572, 6.28], [9.482, 5.35, 8.429], [6.173, 4.69, 4.671], [4.795, 6.883, 10.481], [4.956, 2.492, 5.412], [1.608, 1.249, 0.796], [2.508, 7.707, 0.316], [6.877, 0.287, 3.132], [10.491, 4.239, 3.372], [2.931, 5.096, 0.347], [5.044, 7.313, 4.301], [7.007, 2.915, 2.635], [0.497, 2.148, 9.93], [2.513, 0.118, 8.724], [7.713, 6.52, 6.688], [1.189, 9.446, 3.612], [7.435, 7.549, 3.146], [6.68, 5.177, 11.539], [7.039, 9.931, 10.931], [7.113, 2.159, 11.353], [1.191, 6.137, 10.238], [5.592, 4.314, 7.309], [4.264, 9.614, 10.888], [0.803, 2.111, 3.329], [0.242, 6.566, 7.635], [4.085, 5.249, 2.673], [10.493, 2.056, 7.801], [6.623, 9.716, 1.835], [0.367, 4.307, 8.337], [5.046, 7.573, 1.51], [8.614, 11.162, 1.003], [10.493, 7.571, 9.653], [8.682, 11.509, 6.44], [7.544, 1.869, 4.998], [3.943, 2.373, 8.216], [9.195, 1.421, 2.806], [0.811, 4.316, 5.496], [0.585, 10.88, 10.489], [8.623, 0.801, 9.464], [6.779, 6.042, 9.123], [3.364, 5.15, 5.407], [9.898, 8.543, 3.485], [10.367, 2.19, 5.333], [4.902, 9.688, 3.489], [5.978, 11.414, 5.727], [10.729, 10.883, 2.594], [8.775, 3.957, 1.005], [5.716, 0.503, 9.82]], "Si": [[7.835, 9.795, 0.752], [7.685, 1.628, 3.342], [9.822, 0.315, 1.753], [1.789, 6.261, 0.166], [4.305, 3.961, 8.291], [1.315, 2.502, 1.777], [7.296, 0.652, 6.166], [5.735, 5.612, 10.277], [0.256, 2.694, 8.417], [8.924, 7.705, 2.459], [2.828, 1.308, 7.666], [3.72, 4.211, 1.431]], "Ti": [[10.646, 5.017, 1.287], [1.667, 5.396, 6.858], [10.413, 0.576, 6.674]], "W": [[7.071, 3.559, 0.843], [4.65, 5.596, 4.336], [11.424, 3.232, 4.424], [11.199, 9.782, 4.129], [7.18, 1.668, 9.354], [7.818, 5.243, 7.803], [11.058, 5.979, 9.469]]}}, "structure_relaxed_by_dft": {"cubic_cell_side_angstrom": 11.522, "positions_angstrom": {"Ge": [[5.809, 8.308, 2.878], [4.531, 0.799, 5.136], [6.394, 3.318, 5.934], [1.127, 10.6, 8.784], [5.305, 11.103, 2.555], [0.879, 8.076, 6.879], [0.41, 0.897, 11.098], [4.137, 8.012, 0.078], [5.445, 10.801, 10.952]], "O": [[7.979, 3.843, 6.512], [10.369, 5.141, 10.918], [2.711, 3.155, 2.154], [11.156, 11.278, 5.112], [1.565, 9.012, 8.201], [4.844, 4.327, 9.741], [11.305, 11.034, 7.758], [2.096, 7.01, 6.17], [5.028, 3.401, 0.883], [1.455, 2.143, 7.375], [9.489, 6.253, 2.055], [10.46, 1.076, 0.477], [0.186, 3.451, 1.212], [4.149, 0.64, 3.463], [7.551, 3.393, 9.098], [11.292, 8.739, 5.734], [8.695, 8.479, 1.021], [6.786, 1.579, 7.375], [5.034, 0.151, 0.902], [0.543, 6.044, 1.235], [3.027, 4.852, 7.907], [3.214, 0.575, 6.24], [9.457, 5.387, 8.364], [6.226, 4.666, 4.692], [4.75, 6.878, 10.431], [4.947, 2.499, 5.374], [1.593, 1.205, 0.838], [2.454, 7.683, 0.364], [6.83, 0.281, 3.122], [10.361, 4.208, 3.364], [2.926, 5.077, 0.374], [4.993, 7.258, 4.294], [6.91, 2.916, 2.62], [0.548, 2.151, 9.893], [2.537, 0.137, 8.709], [7.631, 6.523, 6.64], [1.217, 9.424, 3.521], [7.383, 7.531, 3.156], [6.608, 5.172, 0.031], [6.96, 9.867, 10.838], [7.097, 2.084, 11.281], [1.198, 6.102, 10.198], [5.624, 4.294, 7.296], [4.176, 9.591, 10.828], [0.78, 2.089, 3.354], [0.262, 6.566, 7.621], [4.26, 5.121, 2.62], [10.438, 2.037, 7.788], [6.536, 9.667, 1.808], [0.374, 4.307, 8.304], [4.994, 7.529, 1.518], [8.51, 11.123, 0.979], [10.459, 7.595, 9.658], [8.637, 11.416, 6.412], [7.509, 1.858, 4.97], [3.957, 2.369, 8.169], [9.128, 1.451, 2.757], [0.768, 4.291, 5.482], [0.602, 10.8, 10.446], [8.582, 0.741, 9.368], [6.776, 6.026, 9.12], [3.375, 5.032, 5.353], [9.857, 8.508, 3.455], [10.248, 2.161, 5.332], [4.833, 9.659, 3.485], [5.927, 11.34, 5.696], [10.654, 10.847, 2.551], [8.713, 3.898, 0.984], [5.664, 0.513, 9.71]], "Si": [[7.753, 9.742, 0.726], [7.622, 1.633, 3.312], [9.737, 0.332, 1.706], [1.765, 6.225, 0.197], [4.316, 3.955, 8.259], [1.301, 2.472, 1.804], [7.255, 0.619, 6.125], [5.706, 5.614, 10.256], [0.264, 2.692, 8.384], [8.862, 7.669, 2.449], [2.83, 1.315, 7.631], [3.721, 4.136, 1.404]], "Ti": [[10.553, 4.966, 1.274], [1.648, 5.338, 6.844], [10.364, 0.563, 6.647]], "W": [[7.002, 3.506, 0.821], [4.681, 5.515, 4.318], [11.307, 3.206, 4.417], [11.167, 9.751, 4.065], [7.16, 1.661, 9.295], [7.778, 5.244, 7.757], [11.0, 5.994, 9.43]]}}, "run_times": ["melt and quench on the learned potential PET-MAD-S 1.6 (with VASP's single points, to correct its pressure), 6 runs (100 to 104 atoms): 6,180 to 7,899 s each on 4 vCPUs (AMD EPYC).", "r²SCAN+rVV10 relaxation in VASP, 6 runs (100 to 104 atoms): 1,806 to 7,123 s each on 16 vCPUs (AMD EPYC).", "r²SCAN response to a field in VASP, 4 runs (100 to 104 atoms): 3,774 to 4,226 s each on 16 vCPUs (AMD EPYC).", "r²SCAN response to a field in VASP (again, by damped steps, as the Born charges had missed their sum rule), 3 runs (100 to 101 atoms): 2,995 to 5,984 s each on 16 vCPUs (AMD EPYC, Intel Xeon).", "r²SCAN+rVV10 force constants in VASP, 4 runs (100 to 104 atoms): 1,313 to 2,033 s each on 16 vCPUs (AMD EPYC, Intel Xeon).", "r²SCAN+rVV10 elastic constants in VASP, 6 runs (100 to 104 atoms): 2,608 to 3,882 s each on 16 vCPUs (AMD EPYC, Intel Xeon).", "HSE06 levels in VASP, 4 runs (100 to 104 atoms): 264 to 497 s each on 16 vCPUs (AMD EPYC, Intel Xeon).", "r²SCAN optical spectrum in VASP, 4 runs (100 to 104 atoms): 815 to 1,270 s each on 16 vCPUs (AMD EPYC, Intel Xeon)."]}